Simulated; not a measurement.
{"formula": "BaPbBr2F2", "space_group": "P4mm", "property": "band gap", "method": {"name": "HSE06, without phonons or spin–orbit coupling, but for the values that name the coupling", "program": "dft", "known_error": "In our tests on ten halides of Tl or Pb, HSE06 without spin–orbit coupling missed the measured gap by 0.3 eV on average, either way."}, "notes": ["HSE06's band edges were sought on its k-mesh, at points where the ground state's bands lie at or near their edges, and where its own levels pointed to a narrower gap. So a place that symmetry doesn't fix is usually taken from those bands, and is only rough.", "The change that spin–orbit coupling makes to the gap is from HSE06 made self-consistent with it.", "In our tests on five halides of Tl or Pb, HSE06's gap with the coupling was 0.4 to 1.0 eV narrower than the measured one.", "Coordinates of k are in the reciprocal axes of the conventional cell."], "values": {"band_gap_eV": 4.31, "gap_type": "indirect", "valence_top_at": "near k = (0.17, 0, 0.5)", "conduction_bottom_at": "Z", "least_direct_gap_eV": 4.39, "least_direct_gap_at": "Z", "band_gap_with_spin_orbit_eV": 3.81, "least_direct_gap_with_spin_orbit_eV": 3.9}, "structure": {"cell": {"a": 4.368, "c": 7.506}, "sites": [["Ba", "1a", 0, 0, 0], ["Pb", "1b", 0.5, 0.5, 0.383], ["Br", "1a", 0, 0, 0.5318], ["Br", "1b", 0.5, 0.5, 0.83], ["F", "2c", 0.5, 0, 0.1971]], "relaxed_in": "r²SCAN", "starting_structure": "a calculated one from the Open Quantum Materials Database"}, "ground_state": {"method": "r²SCAN", "program": "dft", "energy_above_hull_meV_per_atom": 15, "band_gap_eV": 3.73, "band_gap_with_spin_orbit_eV": 3.22, "magnetic_order": "none"}, "notes_on_the_results": {"notes": ["At their nearest, the two edges' k-points lie 0.24 Å⁻¹ apart."]}, "run_times": {"this_property": ["HSE06 single point with band energies, 2 runs (6 atoms): 10 s (75 k-points, bands at 6 k-points) and 12 s (32 k-points, bands at 3 k-points) on 16 vCPUs (Intel Xeon).", "HSE06+SOC single point with band energies (6 atoms, 32 k-points, bands at 3 k-points): 40 s on 16 vCPUs (Intel Xeon).", "Together these used 17 vCPU-minutes."]}}